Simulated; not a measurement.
{"material": "amorphous SiO₂/largely crystalline HfO₂ with an oxide layer of 75% Pb and 25% V", "family": "dipole layers between amorphous silica and largely crystalline hafnia", "design": {"dopant": "Pb", "codopant": "V", "share": 25}, "added_cations_1e14_per_cm2": {"Pb": 5.44, "V": 1.81}, "method": "Learned potentials made this structure. NEP89 quenched the two films, and PET-MAD relaxed them, and then, with every mass set to 25 u, melted the middle of the stack at 5000 K, held it at 3200 K for 4.5 ps, cooled it to 1400 K in 9 ps and then to 100 K, and relaxed it. r²SCAN at 500 eV (PAW, Γ point, dipole correction) then relaxed it for up to 12 steps, towards 0.12 eV/Å. Atoms tagged 0 stayed where the potentials put them, and those tagged 2 moved as one body. The undoped stacks' and crystalline oxides' values were calculated beforehand in the DFT code, with the same PAW files. A threshold shift is the vacuum step of a blank, which is the same stack with a layer of HfO₂, less this stack's.", "check_against_measurements": "This method missed its check: for six elements, differences between mean shifts were 0.32 V off, where 0.25 was allowed and predicting no change gives 0.44. That supports a large change's direction, and not its size. The other quantities are unchecked. No measured shift was compared for Pb. No measured shift was compared for V.", "limits": "There is no silicon channel, gate metal or fixed charge, and the layer was put at the interface by hand. The potentials have no explicit long-range electrostatics. PET-MAD's energies favour large dipoles more than r²SCAN's do, so it probably exaggerates differences between layers. The slab's free faces can set its gap. The melt's height is fixed by an assumed volume for each oxide, which the added thickness mostly repeats.", "note": "This is one small glass. Its step scatters from glass to glass by 0.6 to 1.2 V, depending on the layer, so only the mean of many is a prediction. A state's shares are as the DFT code divides it among the atoms, and another division would give other shares.", "zero_of_the_shifts": "The blank only adds HfO₂ to HfO₂, which should shift nothing, yet its vacuum step lies 0.26 ± 0.05 V from that of the stack with no layer, for an unknown cause. So the zero of these shifts is unsure by about that much, and those from the blank were mostly more negative than the measured ones.", "threshold_shift_of_all_cells_V": {"mean": -0.784, "standard_error": 0.07, "cells": 127, "mean_from_the_stack_with_no_layer": -0.523}, "r2SCAN": {"vacuum_step_hafnia_less_silica_eV": -0.497, "slab_gap_eV": 2.888, "highest_filled_state_shares": {"Si": 0.0, "O": 0.93, "Hf": 0.05, "Pb": 0.02, "V": 0.0}, "lowest_empty_state_shares": {"Si": 0.01, "O": 0.28, "Hf": 0.03, "Pb": 0.02, "V": 0.67}, "threshold_shift_V": -1.415, "largest_force_left_eV_per_angstrom": 0.066, "dopants": {"Pb": {"effective_coordination_number": 2.79, "oxygen_bond_angstrom": 2.293, "share_of_its_oxygens_on_Si": 0.62, "share_of_its_oxygens_on_Hf": 0.25}, "V": {"effective_coordination_number": 3.81, "oxygen_bond_angstrom": 1.699, "share_of_its_oxygens_on_Si": 0.25, "share_of_its_oxygens_on_Hf": 0.38}}, "Si_O_Si_bridges": 42, "oxygens_on_one_Si": 12, "O_O_bonds": 0}, "structure_from_the_learned_potentials": {"cell_angstrom": [10.5, 10.5, 30.0], "elements": "Si Si O O O O Si Si O Si Si Si O O Si O O O O O Si Si Si O Si Si O O Si Si O Si O O O O O Si Si O O O O O O O O O O O Si O Si O O O Si O O O Si O O O O O O O O Si Si O O O O O O O O Hf Hf O Hf Hf O O Hf O O Hf Hf O O O Hf O O O O O O O Hf O O Hf Hf Hf Hf O O Hf Hf O O O Hf Hf O O O O O O Hf O O Hf Hf O O O O Hf O O Hf O O O Hf O Hf O Pb Pb O O O O O O V V O O O Pb O O Pb Pb Pb", "tags": "0101000101110111110101010110000011101111000110111011010110100001100110101222221122222221122112121212111111122221122122211121221212122111112211111111111111111111111", "positions_angstrom": [[0.085, 1.847, 6.451], [1.001, 8.1, 9.47], [5.733, 1.923, 9.114], [10.125, 2.343, 12.504], [9.48, 2.924, 5.82], [9.494, 8.159, 6.391], [8.336, 3.964, 6.447], [1.78, 8.435, 12.355], [6.788, 7.422, 6.161], [2.826, 3.144, 11.441], [6.924, 2.165, 10.219], [1.199, 9.925, 14.902], [6.843, 3.628, 5.872], [3.467, 3.233, 16.447], [4.647, 7.512, 11.511], [4.064, 3.516, 12.462], [8.238, 7.517, 13.222], [0.922, 7.222, 12.836], [8.656, 5.58, 6.342], [4.048, 5.867, 16.956], [0.212, 9.227, 6.742], [10.398, 3.67, 11.669], [4.4, 2.756, 8.719], [1.497, 4.082, 11.686], [8.275, 7.118, 6.823], [8.635, 7.276, 9.958], [1.369, 8.943, 10.821], [4.267, 8.167, 5.38], [3.259, 9.254, 6.13], [3.869, 7.798, 8.498], [1.657, 8.867, 6.019], [5.261, 3.991, 6.133], [9.225, 4.701, 12.211], [7.757, 6.147, 10.706], [3.4, 8.304, 12.196], [4.216, 2.88, 5.508], [5.969, 8.192, 12.076], [6.432, 0.767, 13.072], [3.523, 4.778, 15.876], [3.549, 3.336, 9.956], [1.594, 2.156, 5.902], [10.28, 0.24, 6.255], [2.362, 7.375, 8.926], [4.678, 7.813, 9.904], [1.598, 8.586, 15.657], [8.092, 7.309, 8.443], [8.339, 1.602, 9.615], [2.422, 1.605, 11.612], [7.186, 3.696, 10.615], [3.715, 9.208, 7.7], [7.697, 4.84, 11.663], [8.27, 8.634, 10.792], [5.203, 6.975, 6.059], [6.546, 4.791, 12.834], [8.313, 3.641, 8.027], [7.595, 10.092, 12.879], [7.53, 8.555, 12.284], [0.012, 2.103, 8.053], [10.264, 7.1, 9.824], [4.516, 6.73, 7.499], [3.172, 1.799, 6.179], [5.078, 5.465, 5.433], [3.427, 1.845, 7.79], [4.455, 5.989, 11.955], [10.059, 3.569, 10.068], [3.462, 0.288, 5.623], [4.916, 3.97, 7.746], [4.943, 0.172, 13.2], [6.463, 1.417, 11.556], [9.313, 2.744, 8.921], [4.905, 4.799, 12.978], [0.502, 9.185, 8.361], [8.316, 4.112, 18.771], [4.435, 4.276, 22.807], [1.959, 2.521, 24.565], [4.768, 6.026, 24.619], [10.018, 2.519, 24.62], [1.959, 6.023, 24.566], [1.842, 0.746, 15.592], [9.369, 6.017, 19.119], [3.325, 9.523, 23.092], [7.208, 9.524, 24.564], [5.913, 7.772, 24.194], [0.661, 4.268, 24.195], [4.435, 0.774, 22.808], [1.907, 7.774, 22.606], [0.66, 7.769, 24.194], [10.15, 5.995, 17.211], [8.636, 0.766, 19.236], [0.664, 0.769, 24.195], [8.576, 9.522, 23.092], [5.664, 4.447, 18.798], [2.764, 7.5, 18.756], [9.688, 0.77, 22.807], [4.616, 2.693, 18.903], [7.158, 7.769, 22.607], [3.246, 1.173, 18.539], [1.959, 9.521, 24.565], [0.685, 9.746, 20.341], [7.209, 6.024, 24.566], [5.913, 2.001, 17.513], [3.085, 9.598, 20.955], [6.958, 4.312, 20.454], [3.084, 4.141, 18.963], [5.901, 9.752, 20.266], [1.917, 7.999, 20.47], [1.89, 4.109, 20.564], [3.324, 6.025, 23.092], [5.91, 0.772, 24.194], [4.767, 9.522, 24.619], [7.205, 2.521, 24.564], [1.968, 1.929, 17.133], [9.509, 9.309, 19.341], [10.018, 6.02, 24.617], [1.908, 4.272, 22.609], [0.096, 7.449, 19.769], [8.574, 2.519, 23.093], [8.575, 6.02, 23.092], [4.765, 2.526, 24.62], [8.328, 9.441, 21.003], [3.215, 2.478, 20.926], [6.716, 1.684, 14.361], [9.685, 4.268, 22.808], [8.4, 2.658, 20.962], [3.325, 2.524, 23.092], [7.157, 0.771, 22.608], [0.75, 1.258, 18.601], [5.91, 4.273, 24.196], [9.743, 2.566, 19.34], [7.155, 4.274, 22.609], [8.317, 5.862, 20.885], [1.908, 0.774, 22.607], [9.686, 7.771, 22.805], [6.641, 7.878, 20.336], [8.164, 7.745, 18.966], [0.197, 4.578, 19.67], [7.1, 0.737, 20.555], [1.958, 5.153, 15.51], [4.436, 7.774, 22.806], [10.018, 9.52, 24.619], [1.994, 0.825, 20.347], [8.866, 1.665, 16.623], [4.304, 5.998, 19.166], [5.698, 6.007, 20.763], [3.616, 8.171, 16.834], [3.994, 0.167, 11.186], [4.489, 4.977, 14.545], [2.864, 6.03, 20.891], [9.81, 4.5, 15.053], [5.431, 7.556, 18.766], [5.9, 2.408, 20.409], [0.662, 2.388, 20.784], [0.372, 4.779, 16.241], [8.919, 0.042, 16.165], [1.594, 9.802, 13.276], [7.387, 9.938, 15.984], [9.714, 9.598, 17.343], [10.053, 0.307, 12.02], [0.495, 3.348, 17.222], [10.052, 10.179, 14.73], [5.342, 0.575, 15.835], [9.95, 7.18, 14.506], [7.348, 3.425, 16.502]]}, "structure_after_r2SCAN": {"cell_angstrom": [10.5, 10.5, 30.0], "elements": "Si Si O O O O Si Si O Si Si Si O O Si O O O O O Si Si Si O Si Si O O Si Si O Si O O O O O Si Si O O O O O O O O O O O Si O Si O O O Si O O O Si O O O O O O O O Si Si O O O O O O O O Hf Hf O Hf Hf O O Hf O O Hf Hf O O O Hf O O O O O O O Hf O O Hf Hf Hf Hf O O Hf Hf O O O Hf Hf O O O O O O Hf O O Hf Hf O O O O Hf O O Hf O O O Hf O Hf O Pb Pb O O O O O O V V O O O Pb O O Pb Pb Pb", "tags": "0101000101110111110101010110000011101111000110111011010110100001100110101222221122222221122112121212111111122221122122211121221212122111112211111111111111111111111", "positions_angstrom": [[0.085, 1.847, 6.451], [1.022, 8.11, 9.466], [5.733, 1.923, 9.114], [10.196, 2.456, 12.546], [9.48, 2.924, 5.82], [9.494, 8.159, 6.391], [8.336, 3.964, 6.447], [1.917, 8.367, 12.307], [6.788, 7.422, 6.161], [2.891, 3.222, 11.46], [6.936, 2.195, 10.205], [1.678, 9.944, 14.768], [6.843, 3.628, 5.872], [3.999, 3.316, 16.182], [4.828, 7.505, 11.409], [4.159, 3.605, 12.434], [8.234, 7.614, 13.209], [0.881, 7.355, 12.879], [8.656, 5.58, 6.342], [4.802, 5.882, 16.824], [0.212, 9.227, 6.742], [10.494, 3.735, 11.643], [4.4, 2.756, 8.719], [1.578, 4.186, 11.643], [8.275, 7.118, 6.823], [8.672, 7.323, 9.943], [1.48, 8.92, 10.804], [4.267, 8.167, 5.38], [3.259, 9.254, 6.13], [3.869, 7.798, 8.498], [1.657, 8.867, 6.019], [5.261, 3.991, 6.133], [9.349, 4.809, 12.094], [7.778, 6.219, 10.704], [3.48, 7.975, 12.164], [4.216, 2.88, 5.508], [6.026, 8.386, 11.993], [6.616, 0.892, 13.115], [4.089, 4.885, 15.777], [3.567, 3.338, 9.958], [1.594, 2.156, 5.902], [10.28, 0.24, 6.255], [2.362, 7.375, 8.926], [4.754, 7.89, 9.836], [1.978, 8.571, 15.496], [8.092, 7.309, 8.443], [8.341, 1.597, 9.611], [2.446, 1.713, 11.738], [7.277, 3.744, 10.491], [3.715, 9.208, 7.7], [7.822, 4.854, 11.563], [8.363, 8.703, 10.752], [5.203, 6.975, 6.059], [6.78, 4.65, 12.793], [8.313, 3.641, 8.027], [7.755, 10.218, 12.793], [7.612, 8.672, 12.234], [0.012, 2.103, 8.053], [10.293, 7.105, 9.817], [4.516, 6.73, 7.499], [3.172, 1.799, 6.179], [5.078, 5.465, 5.433], [3.427, 1.845, 7.79], [4.904, 5.937, 11.691], [10.127, 3.525, 10.056], [3.462, 0.288, 5.623], [4.916, 3.97, 7.746], [5.156, 0.276, 13.415], [6.463, 1.558, 11.605], [9.313, 2.744, 8.921], [5.16, 4.813, 12.837], [0.502, 9.185, 8.361], [9.049, 4.259, 18.611], [5.244, 4.42, 22.616], [2.767, 2.664, 24.373], [5.576, 6.169, 24.427], [10.826, 2.662, 24.428], [2.767, 6.167, 24.374], [2.398, 0.716, 15.463], [10.127, 6.171, 18.958], [4.133, 9.666, 22.9], [8.016, 9.668, 24.372], [6.721, 7.915, 24.002], [1.47, 4.412, 24.003], [5.244, 0.917, 22.616], [2.716, 7.917, 22.415], [1.469, 7.913, 24.002], [10.7, 6.091, 16.989], [9.378, 0.92, 19.029], [1.472, 0.913, 24.003], [9.384, 9.665, 22.9], [6.384, 4.527, 18.654], [3.54, 7.654, 18.539], [10.496, 0.914, 22.615], [5.297, 2.812, 18.873], [7.966, 7.913, 22.415], [3.934, 1.316, 18.354], [2.767, 9.665, 24.373], [1.461, 9.875, 20.167], [8.018, 6.168, 24.375], [6.566, 2.072, 17.442], [3.864, 9.742, 20.752], [7.723, 4.444, 20.276], [3.808, 4.258, 18.771], [6.691, 9.882, 20.075], [2.707, 8.137, 20.272], [2.645, 4.269, 20.372], [4.132, 6.169, 22.901], [6.719, 0.916, 24.003], [5.575, 9.666, 24.427], [8.014, 2.665, 24.372], [2.611, 1.991, 16.935], [10.288, 9.468, 19.154], [10.827, 6.163, 24.425], [2.716, 4.416, 22.417], [0.895, 7.599, 19.523], [9.383, 2.663, 22.901], [9.383, 6.164, 22.9], [5.573, 2.669, 24.428], [9.128, 9.6, 20.81], [4.011, 2.617, 20.728], [7.043, 1.766, 14.393], [10.494, 4.412, 22.616], [9.195, 2.794, 20.785], [4.133, 2.668, 22.9], [7.966, 0.915, 22.416], [1.437, 1.376, 18.44], [6.718, 4.417, 24.004], [10.489, 2.731, 19.177], [7.963, 4.417, 22.417], [9.102, 6.019, 20.709], [2.716, 0.918, 22.415], [10.494, 7.915, 22.613], [7.433, 8.011, 20.142], [8.954, 7.909, 18.774], [0.972, 4.728, 19.448], [7.874, 0.872, 20.369], [2.565, 5.459, 15.554], [5.245, 7.918, 22.614], [10.826, 9.663, 24.427], [2.741, 0.953, 20.166], [9.42, 1.805, 16.394], [5.095, 6.158, 18.959], [6.487, 6.143, 20.576], [4.052, 8.11, 16.435], [4.012, 0.187, 11.521], [4.85, 5.179, 14.366], [3.652, 6.18, 20.686], [10.509, 4.759, 14.734], [6.244, 7.677, 18.57], [6.688, 2.549, 20.294], [1.449, 2.551, 20.598], [0.966, 4.905, 16.04], [9.512, 0.175, 16.027], [2.07, 9.805, 13.142], [8.012, 9.972, 15.922], [10.436, 9.788, 17.143], [10.325, 0.426, 12.057], [1.122, 3.415, 16.935], [10.552, 10.3, 14.534], [5.948, 0.486, 16.014], [9.935, 7.312, 14.56], [7.857, 3.507, 16.31]]}, "run_times": ["melt and quench of 2 cells with the learned potential PET-MAD, 64 runs (163 atoms): 3,244 to 5,828 s each on 4 vCPUs (AMD EPYC, Intel Xeon).", "r²SCAN relaxation, 127 runs (163 atoms): 108 to 819 s each on 16 vCPUs (AMD EPYC, Intel Xeon).", "HSE06 single point, 4 runs (163 atoms): 756 to 891 s each on 16 vCPUs (AMD EPYC)."]}